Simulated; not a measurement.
{"formula": "Ga2O3", "space_group": "Pbcn", "property": "doping limits", "method": {"name": "r²SCAN supercells of the charged native defects, at one k-point, corrected for their size, and set against HSE06's band edges", "program": "VASP 6.6.1, with our DFT code for the band edges and the permittivity, and pydefect 0.10.1 for the correction", "known_error": "Where two crystals' limits differed by 0.75 eV or more, the one with the lower value had reached the higher measured carrier density in 26 of 26 p-type pairs, mostly against three oxides, and 36 of 47 n-type ones, and in wide gaps the limits can be too hopeful by 0.7 eV or more."}, "notes": ["The limits are from vacancies of Ga and O; interstitial Ga and O; the antisites O on Ga and Ga on O. Net charges are in brackets, with any spin. With its electrons paired, each is taken at its usual charges, or, if it has none, at growing charges of both signs, up to one that is too great for it, and beyond 4 only as far as its ions' full charges lead. Unpaired electrons are tried where one of those states has a level for them. A listed state needn't be the defect's stable one anywhere in the gap, and at a high charge may include carriers that the host traps beside it. The supercell has 80 atoms, and its images lie 10.0 Å apart. There, at one mean-value k-point, away from Γ, VASP relaxed 61 defect structures with PBEsol, and then, with r²SCAN, each defect's best at each charge that it held. A relaxation stops, often at its first step in the second functional, once it is predicted to gain under 4 meV more in the first or 8 meV in the second, and that gain is counted. One that runs out of steps may have up to 50 meV left. The size correction (after Kumagai and Oba) uses a static permittivity of 13.2 to 19.3 by axis.", "A limit is the Fermi level at which the first of these native defects costs nothing, and says nothing of whether a dopant dissolves or is shallow.", "The remaining notes are on the crystal's structure and ground state.", "The gap in r²SCAN is typically 20 to 30% too narrow, by our tests."], "caution": "Some of these results are doubtful; see the notes after them.", "structure": {"cell": {"a": 7.351, "b": 4.996, "c": 5.11}, "sites": [["Ga", "8d", 0.1138, 0.2473, 0.0286], ["O", "4c", 0, 0.9525, 0.25], ["O", "8d", 0.1538, 0.3925, 0.3971]], "relaxed_in": "r²SCAN", "starting_structure": "a calculated one from the Materials Cloud three-dimensional crystals database, as copied in the data set Massive Atomic Diversity"}, "values": {"host_band_gap_eV": 4.3, "p_type_limit_above_valence_band_eV": 1.65, "n_type_limit_below_conduction_band_eV": -0.48, "growth_for_these_limits": "the best for each doping"}, "ground_state": {"method": "r²SCAN", "program": "our DFT code", "energy_above_hull_meV_per_atom": 77, "magnetic_order": "none"}, "notes_on_the_results": {"notes": ["Aligned by the mean electrostatic potential, HSE06's valence-band top lies 0.80 eV below r²SCAN's, and its conduction-band bottom 0.26 eV above r²SCAN's, whose gap is 3.24 eV with the supercell's settings. The chemical potentials are bounded by the crystal's competing phases, calculated in our DFT code with r²SCAN at 0 K, and by O₂ at 1000 K and 1 bar, with free energies from CODATA and the NIST-JANAF tables. Any lower form of its own formula is ignored.", "p-type limit: 1.65 eV, counted from the valence-band top into the gap. With the Fermi level there, the O vacancy (2+) costs nothing. This is in the growth that favours p-type doping most, with chemical potentials, counted from the elements at 0 K, of −3.37 eV for Ga and −1.10 eV for O, in equilibrium with O₂ gas at 1000 K and 1 bar.", "In that growth, with the Fermi level at the valence-band top, the formation energies, in the order in which the donors would pin it, are −3.30 eV for the O vacancy (2+), −3.40 eV for Ga on O (5+), −1.47 eV for interstitial Ga (3+), −1.48 eV for Ga on O (4+, spin 1/2), 0.53 eV for Ga on O (3+), 0.57 eV for the O vacancy (+, spin 1/2), 3.79 eV for O on Ga (4+, spin 1/2), 2.27 eV for interstitial Ga (2+, spin 1/2), 4.14 eV for O on Ga (3+, spin 1), 4.31 eV for Ga on O (2+, spin 1/2), 5.15 eV for O on Ga (2+, spin 3/2), 5.22 eV for O on Ga (+, spin 1), 5.88 eV for interstitial Ga (+) and 7.83 eV for Ga on O (+). Around the O vacancy (2+), its 4 nearest Ga (at first 1.93 to 2.04 Å away) move about 0.2 Å outwards.", "n-type limit: −0.48 eV, counted from the conduction-band bottom into the gap, and so inside the band. Only with the Fermi level there would the Ga vacancy (3−) cost nothing. This is in the growth that favours n-type doping most, with chemical potentials, counted from the elements at 0 K, of −0.57 eV for Ga and −2.97 eV for O, in equilibrium with solid GaO from our own calculations. The limit depends on how stable solid GaO really is, for which only a predicted structure was used.", "In that growth, with the Fermi level at the conduction-band bottom, the formation energies, in the order in which the acceptors would pin it, are 1.44 eV for the Ga vacancy (3−), 8.28 eV for O on Ga (5−), 3.65 eV for the Ga vacancy (2−, spin 1/2), 8.15 eV for O on Ga (4−, spin 1/2), 4.38 eV for interstitial O (2−), 7.10 eV for O on Ga (3−), 9.42 eV for Ga on O (3−), 7.97 eV for O on Ga (2−, spin 1/2), 8.46 eV for Ga on O (2−, spin 1/2), 5.60 eV for interstitial O (−, spin 1/2), 7.62 eV for Ga on O (−) and 9.56 eV for O on Ga (−). Where a defect costs more at a greater charge, by these energies it never takes that charge with the Fermi level in the gap. Around the Ga vacancy (3−), its 6 nearest O (at first 1.93 to 2.13 Å away) move about 0.15 Å outwards.", "HSE06 often falls short in a gap this wide. DD-RSH-CAM, a hybrid whose exact exchange follows the crystal's screening in r²SCAN, puts the band edges 5.4 eV apart, by our DFT code and without spin–orbit coupling. In oxides that is often 0.5 eV or more too wide. With its edges in place of HSE06's, the same defects would give a p-type limit of 2.58 eV and an n-type limit of −0.26 eV. In our tests on four oxides and nitrides, published n-type limits lay within about 0.2 eV of DD-RSH-CAM's, and three p-type ones between the two hybrids'.", "A hole or an electron in a wide orbital that is made of a band's own states is taken to move with that band's edge from r²SCAN to HSE06. The formation energies above include that change, which is 0.80 eV for O on Ga (2+, spin 3/2).", "The remaining notes are on the crystal's structure and ground state.", "The crystal lies 77 meV per atom above another structure of this formula, a measured one (COD 2004987) in space group C2/m."]}, "run_times": {"this_property": ["Our DFT code, r²SCAN single point (20 atoms, 75 k-points): 8 s on 4 vCPUs (AMD EPYC).", "Our DFT code, HSE06 single point with band energies (20 atoms, 36 k-points, bands at 4 k-points): 67 s on 16 vCPUs (AMD EPYC).", "Our DFT code, r²SCAN single point with band energies (20 atoms, 96 k-points, bands at 4 k-points): 11 s on 4 vCPUs (AMD EPYC).", "Our DFT code, r²SCAN DFPT Γ-point phonons, permittivity and Born charges with their ground state (20 atoms, 75 k-points, further k-points of its own for the field's response): 37 s on 16 vCPUs (AMD EPYC).", "pydefect, finite-size charge corrections, 92 runs: 2 to 3 s each on 4 vCPUs (AMD EPYC), summing to 3.4 min.", "Our DFT code, r²SCAN DFPT permittivity and Born charges with their ground state (20 atoms, 75 k-points, further k-points of its own for the field's response): 19 s on 16 vCPUs (AMD EPYC).", "Our DFT code, RPA@r²SCAN dielectric matrix at one q-point with its ground state (20 atoms, 4 k-points, 783 empty bands, 150 eV screening cutoff): 21 s on 16 vCPUs (AMD EPYC).", "Our DFT code, DD-RSH-CAM single point (20 atoms, 36 k-points): 53 s on 16 vCPUs (Intel Xeon Platinum 8375C).", "Our DFT code, DD-RSH-CAM's screened stand-in single point with band energies (20 atoms, 36 k-points, bands at 4 k-points): 62 s on 16 vCPUs (AMD EPYC).", "Its runs, timed or not, include those on the perfect crystal, and any on an element, but not those behind its hull of competing phases."]}}